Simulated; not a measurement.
{"formula": "Rb3PS4", "space_group": "Pnma", "property": "lattice thermal conductivity", "of": {"temperature_K": 300}, "method": {"name": "the phonons' Boltzmann equation with three-phonon, four-phonon and isotope scattering, and wave-like tunnelling between branches, on forces from r²SCAN+rVV10", "program": "The DFT code, phono3py 4.13 and FourPhonon 1.3, with our own scripts for the force constants", "known_error": "In our test of r²SCAN near 300 K on 7 crystals with such strongly damped phonons, it was typically a factor of 1.4 from the measured value, and mostly too low."}, "notes": ["The conductivity is a mean over directions, for the perfect lattice as it is at 0 K, whether or not that survives to this temperature.", "The force constants were fitted to the forces in 46 randomly displaced supercells, with Born charges found by perturbation theory with r²SCAN.", "The strongest bonds set the cubic forces' share, which says little of a loosely held atom.", "The carriers' medians are weighted by the heat that each mode carries, and that of the free path needn't be the product of the other two. These medians follow whichever modes still carry the heat, so more scattering can raise them.", "Branches are counted from the lowest at each wavevector.", "The phonons' mesh has 125 wavevectors, and a listed mode's share of the heat is that of all its equivalent wavevectors together. The modes nearest Γ also stand for the longer waves that the mesh misses, so their shares, and those of the lowest frequencies, depend on the mesh. The four-phonon rates are sampled at random, so the lifetime and share of a mode that is scattered mostly that way can be far off.", "Tunnelling between branches is in the conductivity, and is left out of the shares of the heat and of the medians.", "An element's sites are numbered in the order in which the structure lists them.", "Wavevectors q are in the reciprocal axes of the conventional cell.", "The remaining notes are on the crystal's structure and ground state.", "The gap in r²SCAN+rVV10 is typically 20 to 30% too narrow, by our tests."], "caution": "Some of these results are doubtful; see the notes after them.", "structure": {"cell": {"a": 9.243, "b": 10.911, "c": 9.225}, "sites": [["Rb", "4c", 0.1547, 0.25, 0.0912], ["Rb", "8d", 0.0401, 0.5401, 0.2949], ["P", "4c", 0.223, 0.25, 0.5207], ["S", "4c", 0.0184, 0.25, 0.4318], ["S", "4c", 0.2096, 0.25, 0.7422], ["S", "8d", 0.1709, 0.5948, 0.9551]], "relaxed_in": "r²SCAN+rVV10", "starting_structure": "a measured one from the Crystallography Open Database"}, "values": {"conductivity_W_per_m_K": 0.4, "conductivity_by_axis_W_per_m_K": {"a": 0.37, "b": 0.49, "c": 0.33}, "isotopically_pure_conductivity_W_per_m_K": 0.4, "conductivity_in_100_nm_grains_W_per_m_K": 0.37, "conductivity_by_axis_within_one_100_nm_grain_W_per_m_K": {"a": 0.34, "b": 0.46, "c": 0.31}, "frequency_below_which_heat_is_carried_in_100_nm_grains_cm-1": {"50%": 33, "90%": 86}, "percent_of_heat_by_the_lowest_three_branches_in_100_nm_grains": 45, "lattice_thermal_diffusivity_mm2_per_s": 0.31, "isochoric_heat_capacity_MJ_per_m3_K": 1.29, "heat_carriers": {"median_free_path_nm": 5.2, "median_speed_km_per_s": 1.4, "median_lifetime_ps": 3.4, "percent_of_heat_capacity_that_carries_half_the_heat": 0.85}, "frequency_below_which_heat_is_carried_cm-1": {"50%": 28, "90%": 83}, "percent_of_heat_by_frequency_cm-1": {"0 to 20": 33, "20 to 40": 34, "40 to 60": 14, "60 to 80": 7, "80 to 100": 5, "100 to 120": 2, "over 120": 4}, "percent_of_heat_by_branch": {"1": 11, "2": 25, "3": 14, "4": 7, "5": 7, "6": 3, "7 to 96": 32}, "modes_that_carry_the_most_heat": [{"branch": 3, "at": "q = (0, 1/5, 0)", "equivalent_wavevectors": 2, "frequency_cm-1": 19, "speed_km_per_s": 2.9, "lifetime_ps": 15, "percent_of_heat": 6.4}, {"branch": 2, "at": "q = (0, 0, 1/5)", "equivalent_wavevectors": 2, "frequency_cm-1": 14, "speed_km_per_s": 1.8, "lifetime_ps": 28, "percent_of_heat": 5.9}, {"branch": 2, "at": "q = (1/5, 0, 0)", "equivalent_wavevectors": 2, "frequency_cm-1": 13, "speed_km_per_s": 1.8, "lifetime_ps": 27, "percent_of_heat": 5.8}, {"branch": 4, "at": "q = (1/5, 0, 0)", "equivalent_wavevectors": 2, "frequency_cm-1": 24, "speed_km_per_s": 3.2, "lifetime_ps": 6.1, "percent_of_heat": 3.9}, {"branch": 5, "at": "q = (0, 1/5, 1/5)", "equivalent_wavevectors": 4, "frequency_cm-1": 33, "speed_km_per_s": 2.4, "lifetime_ps": 5.3, "percent_of_heat": 3.2}, {"branch": 2, "at": "q = (1/5, 1/5, 0)", "equivalent_wavevectors": 4, "frequency_cm-1": 17, "speed_km_per_s": 1.7, "lifetime_ps": 10, "percent_of_heat": 3.0}, {"branch": 2, "at": "q = (0, 1/5, 0)", "equivalent_wavevectors": 2, "frequency_cm-1": 11, "speed_km_per_s": 1.8, "lifetime_ps": 18, "percent_of_heat": 3.0}, {"branch": 1, "at": "q = (1/5, 1/5, 0)", "equivalent_wavevectors": 4, "frequency_cm-1": 15, "speed_km_per_s": 1.5, "lifetime_ps": 8.2, "percent_of_heat": 1.9}], "heat_capacity_weighted_anharmonic_linewidth_percent_of_frequency": 5.7, "cubic_forces_at_classical_thermal_displacements_percent_of_harmonic": 21, "four_phonon_percent_of_heat_carrying_phonons_scattering": 23, "tunnelling_percent_of_conductivity": 44}, "ground_state": {"method": "r²SCAN+rVV10", "program": "dft", "energy_above_hull_meV_per_atom": 0, "magnetic_order": "none"}, "notes_on_the_results": {"notes": ["The conductivity would be 26% higher without four-phonon scattering, and unchanged in the relaxation-time approximation.", "Our own correction for the longest sound waves, which phono3py's mesh samples poorly, gives 10% of the conductivity.", "The grains' walls are taken to scatter every phonon. The conductivity in grains includes 0.18 W/(m K) of tunnelling, which was calculated again with the walls' scattering added to the modes' widths. The values by axis within one grain include tunnelling.", "Tunnelling isn't calculated again for the mean values without four-phonon scattering and with one isotope of each element, but is held at 0.18 W/(m K).", "By the fitted force constants, the lowest optical mode at Γ is 23 cm⁻¹, moving the atoms mostly along b, with 82% of its kinetic energy on Rb (67% on Rb1 and 15% on Rb2) and 15% on S (13% on S3); and the lowest mode of the waves that double the cell, at q = (1/2, 0, 1/2), is 20 cm⁻¹, moving the atoms mostly along b, with 77% of its kinetic energy on Rb (57% on Rb1 and 20% on Rb2) and 20% on S (16% on S3). Under 40 cm⁻¹ the fit can be off by tens of cm⁻¹, and can hide a weak instability. A mode can be low because its atoms are heavy, so these shares needn't show which atom is held most loosely.", "At 300 K its phonons are strongly damped. Heat then also shifts their frequencies, which is left out, and can change the value by a third or more.", "A separate calculation of its harmonic spectrum, by frozen waves, found no imaginary mode at its own wavevectors.", "The remaining notes are on the crystal's structure and ground state.", "Learned potentials relaxed some other structures of this formula and put them higher, and DFT didn't calculate them, so one may still be lower."]}, "run_times": {"this_property": ["Drawing of randomly displaced supercells: 3 s on 4 vCPUs (AMD EPYC).", "r²SCAN+rVV10 single point, 50 runs: from 16 s (96 atoms, 4 k-points) to 98 s (160 atoms, 2×2×2 k-mesh) on 16 vCPUs (AMD EPYC), summing to 25 min.", "r²SCAN DFPT permittivity and Born charges with their ground state (32 atoms, 3×3×3 k-mesh, further k-points of its own for the field's response): 43 s on 16 vCPUs (AMD EPYC).", "phono3py and FourPhonon, phonon Boltzmann transport with three-phonon scattering and randomly sampled four-phonon processes, after a fit of force constants to given forces (32 atoms, 125 three-phonon q-points): 4.3 min on 16 vCPUs (AMD EPYC).", "Together these used 8.1 vCPU-hours."]}}